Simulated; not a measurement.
{"formula": "Ce2(CN2)3", "space_group": "C2/m", "property": "relaxed structure and formation energy", "method": {"name": "r²SCAN", "program": "dft", "known_error": "On compounds other than oxides and halides in our tests, it missed measured formation enthalpies by 0.06 eV per atom and volumes by 1.6% on average. Its competing phases and elements may have used any of our builds. Put on one zero, their energies agreed within 0.13 meV per atom in nine of ten, but about one magnetic run in fifty ended in another state."}, "notes": ["A learned potential took the relaxation's first steps, and DFT finished it. No distortion of lower symmetry was looked for, except any that an order of spins or orbitals brings, so the crystal may be unstable against one.", "A label such as C1 counts that element's sites, in the structure's order.", "The formation energy is relative to fcc Ce, graphite and N₂ molecules.", "r²SCAN leaves the 4f electron of trivalent Ce at the Fermi level, which can make an insulator a metal. A partly filled 4f shell has several states in r²SCAN, and a calculation can end in one that is up to 0.1 eV per atom above the lowest.", "Beside the open 4f shell of trivalent Ce, Eu or Yb, the gap in r²SCAN usually opens at the 4f levels, and was 4 to 8 times too narrow in our tests on five oxides.", "r²SCAN can choose the wrong magnetic order, or give one to a crystal that really has none.", "The moment on Ce is the spin alone, without the orbital moment, which opposes the spin and is usually larger."], "caution": "Some of these results are doubtful; see the notes after them.", "structure": {"cell": {"a": 14.964, "b": 4.029, "c": 5.341, "beta": 96.51}, "sites": [["Ce", "4i", 0.1353, 0, 0.5739], ["C", "2a", 0, 0, 0], ["C", "4i", 0.3283, 0, 0.9058], ["N", "4i", 0.0108, 0, 0.2308], ["N", "4i", 0.311, 0, 0.6732], ["N", "4i", 0.3425, 0, 0.1338]], "relaxed_in": "r²SCAN", "before_relaxation": {"source": "a calculated one from the Materials Project", "space_group": "C2/m", "cell": {"a": 15.021, "b": 3.988, "c": 5.361, "beta": 96.57}, "sites": [["Ce", "4i", 0.1349, 0, 0.5735], ["C", "2a", 0, 0, 0], ["C", "4i", 0.3269, 0, 0.9049], ["N", "4i", 0.0105, 0, 0.2305], ["N", "4i", 0.3093, 0, 0.6728], ["N", "4i", 0.342, 0, 0.1324]]}}, "values": {"formation_energy_eV_per_atom": -0.881, "cohesive_energy_eV_per_atom": 6.29, "band_gap_eV": 0.73, "gap_is_direct": false, "least_direct_gap_eV": 0.81, "density_g_per_cm3": 4.16, "volume_Å3_per_atom": 14.54, "magnetic_order": "ferromagnetic", "kind_of_order_is_decided_in_this_method": false, "net_moment_μB_per_formula_unit": 2.0, "dimensions_of_bonding": 3, "is_polar": false, "nearest_neighbours_Å": {"C–N": 1.21, "Ce–N": 2.46}, "neighbours": {"Ce": "7 N at 2.46 to 2.62 Å", "C1": "2 N at 1.22 Å (180° apart)", "C2": "2 N at 1.21 and 1.24 Å (178° apart)", "N1": "1 C at 1.22 Å and 2 Ce at 2.46 and 2.53 Å", "N2": "1 C at 1.24 Å and 3 Ce (2 at 2.59 and 1 at 2.62 Å)", "N3": "1 C at 1.21 Å and 2 Ce at 2.55 Å"}}, "notes_on_the_results": {"notes": ["The lowest orders that were compared lie within 1 meV per magnetic atom of each other, so in this method the crystal would order only below about 10 K, if at all, unless other pairs of spins couple more strongly.", "Through its 7 N, Ce shares edges with 5 Ce. That count leaves out C.", "No energy above the hull was calculated in this method.", "The magnetic order is undecided, since the lowest states are too close to rank with confidence.", "The gap depends on the order: in r²SCAN and on the same k-points, another state, with opposed spins and no net moment, has a gap that is 0.08 eV wider.", "The band gap is indirect, from the zone-boundary point k = (0.5, 0.5, −0.5) to a point near k = (1, 0.32, 0). Both edges of the gap belong to the majority spin. The least direct gap within one spin lies at the zone-boundary point k = (0.5, 0.5, −0.5). Here k is in the reciprocal axes of the conventional cell.", "The f electrons can settle in several states here, and a plain start needn't reach the lowest. So after a first relaxation and search of the magnetic orders, the DFT code searched for it, on coarse settings and with no symmetry imposed. The r²SCAN structure and order were then found again, starting from that search's orbitals. A lower state may still exist, as in a larger cell. Each search of the orbitals was also tried with a negligible U, of 10⁻⁶ eV, which can change where it ends. The crystal isn't compared with competing phases, since their orbitals weren't searched in that way."]}, "run_times": {"relaxation_and_ground_state": ["r²SCAN single point, 31 runs: from 31 s (11 atoms, 120 k-points, light settings) to 6.6 min (22 atoms, 120 k-points, spin-polarised) on 4 vCPUs (Intel Xeon), summing to 61 min.", "r²SCAN single point, 8 runs (spin-polarised): from 16 s (22 atoms, 81 k-points, light settings) to 6.6 min (22 atoms, 120 k-points) on 16 vCPUs, summing to 10 min.", "r²SCAN relaxation, 2 runs (11 atoms, 120 k-points, spin-polarised, 7 steps): 5.5 to 6.1 min each on 4 vCPUs (Intel Xeon).", "r²SCAN relaxation (22 atoms, 72 k-points, spin-polarised, 7 steps): 1.7 min on one H100 GPU.", "r²SCAN single point (11 atoms, 120 k-points, light settings): 20 s on 4 vCPUs (Intel Xeon).", "r²SCAN single point, 6 runs (spin-polarised, light settings): from 9 s (22 atoms, 60 k-points) to 65 s (44 atoms, 48 k-points) on 16 vCPUs, summing to 3.1 min.", "r²SCAN relaxation, with its SCF unconverged (22 atoms, 72 k-points, spin-polarised): 20 s on one H100 GPU.", "r²SCAN search for the lowest filling of the orbitals, 6 runs (spin-polarised, light settings): from 84 s to 6.8 min (both of those: 22 atoms, 12 k-points) on 4 vCPUs (Intel Xeon), summing to 19 min.", "r²SCAN single point with band energies, 2 runs (11 atoms, 240 k-points, spin-polarised): 2.1 min (bands at 16 k-points) and 2.9 min (bands at 227 k-points) on 4 vCPUs (Intel Xeon).", "Together these used 10 vCPU-hours and 2.0 min of an H100."]}}